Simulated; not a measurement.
{"formula": "Cs5SiAs3", "space_group": "Pnma", "property": "Bader charges", "method": {"name": "r²SCAN+rVV10, with Bader's analysis of the density", "program": "our DFT code", "known_error": "In our tests on over 100 crystals, our DFT code's and VASP's mean charges of an element differed by 0.01 e in the median, and by about 0.3 e at most, in perchlorates, where our DFT code's match a calculation with all the electrons."}, "notes": ["Sites are numbered by element in the order of the structure's list, and are given only where an element's atoms differ by 0.05 e or more.", "A Bader charge is not an oxidation state: in a salt it's usually smaller, and in an alloy it also counts how the atoms share the space.", "Our own script averages the atoms' charges, and gives any maximum of the density on a bond between two like atoms of a non-metal or metalloid to those atoms."], "caution": "The crystal's structure or ground state is in some doubt; see the notes after the results.", "values": {"mean_charges_e": {"Cs": 0.69, "Si": 1.02, "As": -1.5}, "charges_of_unlike_sites_e": {"As1": -1.49, "As2": -1.53, "As3": -1.47}, "mean_basin_volumes_Å3": {"Cs": 37.9, "Si": 17.5, "As": 44.5}}, "structure": {"cell": {"a": 14.36, "b": 6.036, "c": 15.711}, "sites": [["Cs", "4c", 0.0502, 0.25, 0.1586], ["Cs", "4c", 0.0643, 0.25, 0.455], ["Cs", "4c", 0.1231, 0.25, 0.6883], ["Cs", "4c", 0.2788, 0.25, 0.2986], ["Cs", "4c", 0.3554, 0.25, 0.5513], ["Si", "4c", 0.261, 0.25, 0.9353], ["As", "4c", 0.103, 0.25, 0.915], ["As", "4c", 0.3084, 0.25, 0.0742], ["As", "4c", 0.3665, 0.25, 0.8248]], "relaxed_in": "r²SCAN+rVV10", "starting_structure": "a measured one from the Crystallography Open Database"}, "ground_state": {"method": "r²SCAN+rVV10", "program": "our DFT code", "energy_above_hull_meV_per_atom": 0, "magnetic_order": "none"}, "notes_on_the_results": {"notes": ["The remaining notes are on the crystal's structure and ground state.", "At its size, the gap in r²SCAN+rVV10 is typically 20 to 40% too narrow, by our tests, and can be under half the real one."]}, "run_times": {"this_property": ["Our DFT code, r²SCAN+rVV10 single point with Bader charges (36 atoms, 36 k-points): 47 s on 16 vCPUs (AMD EPYC)."]}}